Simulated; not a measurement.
{"formula": "Nb6IrPt", "space_group": "Pm-3", "property": "electric field gradients and quadrupole couplings", "method": {"name": "r²SCAN", "program": "dft", "known_error": "In our tests on 74 crystals, 83 quadrupole couplings of various elements lay typically 10% from the measured ones, and within 25% four times in five, though small ones can be far off."}, "notes": ["The gradients are for atoms at rest. Vzz is the tensor's principal value of largest size. A coupling is the size of eQVzz/h, for the isotope's tabulated quadrupole moment Q (Stone, IAEA, INDC(NDS)-0833, 2021).", "Spin–orbit coupling is left out, which can move the gradients at and beside Ir and Pt. In our tests it moved some heavy elements' by next to nothing, and Bi's in Bi₂Se₃ by over half."], "structure": {"cell": {"a": 5.159}, "sites": [["Nb", "6f", 0.2484, 0, 0.5], ["Ir", "1a", 0, 0, 0], ["Pt", "1b", 0.5, 0.5, 0.5]], "relaxed_in": "r²SCAN", "starting_structure": "a calculated one from the Open Quantum Materials Database"}, "values": {"sites": {"Nb": {"Vzz_1e21_V_per_m2": 8.56, "asymmetry": 0.32, "Vzz_axis": "along ⟨100⟩ (towards a neighbouring Nb)", "isotope": "93Nb", "quadrupole_coupling_size_MHz": 66.2, "highest_NQR_line_MHz": 10.9}, "Ir": {"Vzz_1e21_V_per_m2": 0.0}, "Pt": {"Vzz_1e21_V_per_m2": 0.0}}}, "ground_state": {"method": "r²SCAN", "program": "dft", "energy_above_hull_meV_per_atom": 0, "magnetic_order": "none"}, "notes_on_the_results": {"notes": ["By Löwdin's projections, Nb's d orbitals hold 4.32 electrons, and dxy + dx²−y² − (dxz + dyz)/2 − dz² is −0.38, with z along the axis of Vzz. These counts move charge from anions to cations, so they compare only between sites with like neighbours, and to about 0.03 electron. A positive imbalance makes Vzz more positive, but uneven p orbitals, which aren't counted, often outweigh it."]}, "run_times": {"this_property": ["r²SCAN single point with electric field gradients (8 atoms, 2,662 k-points): 9 s on 16 vCPUs (AMD EPYC).", "r²SCAN single point with electric field gradients (8 atoms, 1,372 k-points): 17 s on 4 vCPUs (AMD EPYC).", "r²SCAN single point (8 atoms, 686 k-points): 18 s on 4 vCPUs (AMD EPYC).", "Together these used 4.7 vCPU-minutes."]}}